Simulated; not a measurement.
{"conductor": "NiSi (MnP type)", "space_group": "Pnma", "grain_boundary": "asymmetric 104° boundary (2 -3 5)/(-1 0 -1)", "guest": "O", "series": ["One O atom in each repeat of the asymmetric 104° boundary (2 -3 5)/(-1 0 -1) of NiSi (MnP type)"], "method_of_the_energies": "Plane-wave PAW DFT in our DFT code, at 0 K, without vibrations or spin–orbit coupling. The periodic cell has 322 atoms, and two boundaries about 15 Å apart, which an inversion makes alike. r²SCAN relaxed its atoms (to 0.015 eV/Å, on a coarser mesh, and without the program's test for saddles) and its third vector. The energies are single points on a mesh of 16 k-points in the whole zone, in a single layer along the normal, with a Gaussian smearing of 0.15 eV extrapolated to none, and with the search for lower electronic states on. Those in PBEsol and RPBE are on r²SCAN's structures, scaled evenly to each method's own bulk volume. The plane waves fade out smoothly around 540 eV in r²SCAN, 510 eV in PBEsol and 510 eV in RPBE. The segregation energy is the cost of moving the guest to the boundary from the perfect crystal, so a negative one favours the boundary. In the perfect crystal the guest is taken as an added atom, and has the lowest of 4 forms that r²SCAN relaxed, in holes that a learned potential proposed, or from starts based on forms that our separate searches had found in other cells. That cell is fixed, and has 144 sites and 74 k-points. Any of the host's formula units that are gained or lost count at the bulk's energy. The clean boundary has the same cutoffs and k-points.", "method_of_the_resistance": "Landauer transmission at zero bias between two semi-infinite perfect crystals, from plane-wave PAW DFT in our DFT code, in r²SCAN, PBEsol and LAK (the meta-GGA of Lebeda, Aschebrock and Kümmel), all on one structure. The junction's potential comes from a slab of 482 atoms, with about 15 Å or more of each crystal, k-points that span 38 Å or more, a Gaussian smearing of 0.1 eV and no search for lower electronic states. Each crystal's potential comes from a bulk run of its own. The plane waves fade out smoothly around 540 eV in r²SCAN, 510 eV in PBEsol and 570 eV in LAK. The conductance per area, G, is averaged over the electrons' energies at 300 K, with the atoms at rest, and is summed over 38 inequivalent k-points in r²SCAN, on a fixed mesh of 12×6. With G₁ and G₂ the perfect crystals' ballistic conductances, the specific resistance is 1/G − (1/G₁ + 1/G₂)/2, a formula that takes the arriving electrons' directions to be randomised. 1 fΩ m² is 10⁻¹⁵ Ω m². The junction is one boundary of the periodic cell, cut midway to the next on each side, and not relaxed again. The program's second, refined self-consistent run was left out.", "structure_found_by": "The clean boundary is the lowest that r²SCAN relaxed after a search on learned potentials. The learned potential PET-MAD relaxed one O atom in each of 259 of the boundary's holes, which gave 156 unlike sites that lie within 4 Å of its plane and beside a disturbed atom. This series takes that potential's three lowest, and others spread evenly over its ranks. This one was number 3 from the lowest, and r²SCAN relaxed it, with no annealing. The guests repeat with the cell.", "tests": "For three lone O and C atoms at such boundaries in Ru and Cu, finer meshes at the boundary changed the segregation energy by at most 0.025 eV (2.5%). A finer sum over k-points, with 15 Å of each crystal in place of 11, changed the added resistance by at most 3% of itself. Thicker grains weren't tested with a guest. Without one, grains about 1.7 times as thick changed the resistance by 7% in MoSi2, by 4% in Cu and by under 2% in seven other conductors. On 15 ordered grain boundaries in 11 conductors, 25 Å of each crystal in the slab changed the resistance by at most 0.5%. As a second code, SIESTA with TBtrans repeated 21 of our smaller general boundaries and faults in PBEsol, on the same structures and by the same formula. Of those, 9 had guests, and all were drawn at random. Our DFT code's whole resistance differed from SIESTA's by a median 0.9%, and by at most 19%.", "lab_check": "We found no usable measurement of what a known amount of an impurity adds to a boundary's resistance. On elemental metals' clean boundaries this method missed its lab check, as in earlier studies, since real polycrystals resisted up to several times as much. These energies haven't been compared with measurements.", "geometry": {"chosen": "At random, from the boundaries with unlike planes on the two sides that fit a small periodic cell, are turned by over 15° and lie over 10° from a symmetric one. It stands for a general boundary, but isn't a draw from a real film's.", "lower grain": {"plane": "(2 -3 5)", "along_x": "[1 -1 -1]"}, "upper grain": {"plane": "(-1 0 -1)", "along_x": "[1 -1 -1]"}, "disorientation_deg": 104, "that_smallest_equivalent_rotation's_axis_from_the_boundary's_normal_deg": 90, "largest_strain_of_either_grain_in_the_plane_percent": 0.02, "r²SCAN_lattice_constants_A": [5.111, 3.345, 5.569]}, "doubts": ["Some of these results are doubtful; see the notes after them."], "guests_per_nm2": 0.79, "segregation_energy_eV": {"r²SCAN": -1.89, "PBEsol": -1.9, "RPBE": -1.8}, "resistance": {"r²SCAN": {"specific_resistance_fOhm_m2": 1.71, "conductance_per_fOhm_m2": 0.2958, "perfect_crystal's_ballistic_conductance_per_fOhm_m2": {"lower grain": 0.578, "upper grain": 0.624}, "percent_of_channels_reflected": {"lower grain": 48.8, "upper grain": 52.6}, "percent_that_must_reflect_for_want_of_a_channel_at_the_same_wavevector_of_this_cell": {"lower grain": 2.0, "upper grain": 9.0}, "change_in_the_resistance_on_every_other_k_point_percent": 0.3}, "PBEsol": {"specific_resistance_fOhm_m2": 1.66, "conductance_per_fOhm_m2": 0.3025, "perfect_crystal's_ballistic_conductance_per_fOhm_m2": {"lower grain": 0.584, "upper grain": 0.632}, "percent_of_channels_reflected": {"lower grain": 48.2, "upper grain": 52.1}, "percent_that_must_reflect_for_want_of_a_channel_at_the_same_wavevector_of_this_cell": {"lower grain": 2.0, "upper grain": 10.0}, "change_in_the_resistance_on_every_other_k_point_percent": 0.9}, "LAK": {"specific_resistance_fOhm_m2": 1.76, "conductance_per_fOhm_m2": 0.2907, "perfect_crystal's_ballistic_conductance_per_fOhm_m2": {"lower grain": 0.574, "upper grain": 0.617}, "percent_of_channels_reflected": {"lower grain": 49.4, "upper grain": 52.9}, "percent_that_must_reflect_for_want_of_a_channel_at_the_same_wavevector_of_this_cell": {"lower grain": 2.0, "upper grain": 9.0}, "change_in_the_resistance_on_every_other_k_point_percent": 0.8}}, "its_range_across_methods_as_percent_of_their_mean": 5.9, "resistivity_that_one_such_boundary_across_a_line_every_10_nm_would_add_uOhm_cm": {"r²SCAN": 17.1, "PBEsol": 16.6, "LAK": 17.6}, "the_clean_boundary": {"r²SCAN_energy_J_m2": 0.93, "specific_resistance_fOhm_m2": {"r²SCAN": 1.94, "PBEsol": 1.85, "LAK": 2.01}}, "added_resistance": {"fOhm_m2": {"r²SCAN": -0.224, "PBEsol": -0.191, "LAK": -0.25}, "as_percent_of_the_clean": {"r²SCAN": -11.6, "PBEsol": -10.4, "LAK": -12.4}, "agreement": "Every method has the resistance fall.", "fOhm_m2_on_every_other_k_point": {"r²SCAN": -0.188, "PBEsol": -0.169, "LAK": -0.214}}, "the_boundary": {"about": "In r²SCAN, against the perfect crystal with as many atoms. An atom is disturbed if its dozen or so nearest neighbours lie, as a root mean square, over 0.23 Å from their places on either side, where one of the wrong element counts as missing. Those counts, the distances and the holes are of the host's atoms alone. A guest's neighbours reach to 1.25 times its shortest bond to another element, allowing for the atoms' sizes.", "guests": [{"height_over_the_boundary's_plane_A": -0.1, "neighbours_A": [["Si", 1.7], ["Si", 1.81], ["Si", 1.88]], "Voronoi_volume_A3": 12.5, "Bader_charge_e": -1.77}], "the_guest_in_the_bulk": {"sort": "an added atom, 1.2 Å from a site of Ni, which leaves 1 Ni over 1 Å from any site", "neighbours_A": [["Si", 1.73], ["Si", 1.81], ["Si", 1.81]], "Voronoi_volume_A3": 10.6, "Bader_charge_e": -1.76}, "farthest_that_a_host_atom_moved_A": 3.43, "with_the_guests": {"repeat's_area_A2": 126.4, "excess_volume_A3_per_A2": 0.22, "disturbed_atoms_per_nm2": 47.5, "thickness_of_their_layer_A": 6.7, "change_in_pairs_within_2.52_A_per_nm2": {"Si–Si": 2.4, "Si–Ni": -15.0, "Ni–Ni": 10.3}, "shortest_distances_A": {"Si–Si": {"here": 2.4, "in_the_bulk": 2.65}, "Si–Ni": {"here": 2.18, "in_the_bulk": 2.26}, "Ni–Ni": {"here": 2.38, "in_the_bulk": 2.64}}, "roomiest_hole's_distance_to_its_atoms_A": {"here": 2.39, "in_the_bulk": 1.93}}, "clean": {"repeat's_area_A2": 126.4, "excess_volume_A3_per_A2": 0.2, "disturbed_atoms_per_nm2": 48.3, "thickness_of_their_layer_A": 6.7, "change_in_pairs_within_2.52_A_per_nm2": {"Si–Si": 1.6, "Si–Ni": -14.2, "Ni–Ni": 7.9}, "shortest_distances_A": {"Si–Si": {"here": 2.36, "in_the_bulk": 2.65}, "Si–Ni": {"here": 2.2, "in_the_bulk": 2.26}, "Ni–Ni": {"here": 2.42, "in_the_bulk": 2.64}}, "roomiest_hole's_distance_to_its_atoms_A": {"here": 2.14, "in_the_bulk": 1.93}}}, "structure": {"repeat_in_the_plane_A": [[8.2657, 0.0, 0.0], [-1.4951, 15.2944, 0.0]], "lower_crystal": {"fills_the_heights_below_A": -0.118, "vectors_A": [[8.2657, 0.0, 0.0], [-1.4951, 15.2944, 0.0], [-1.8056, -5.7854, 0.753]], "atoms_A": [["Ni", 1.234, 1.689, 2.041], ["Ni", 3.964, 3.693, -0.242], ["Ni", 5.085, 5.758, 0.972], ["Ni", 2.355, 3.754, 3.254], ["Si", 4.046, 1.32, 0.018], ["Si", 1.943, 3.712, 0.986], ["Si", 2.272, 6.127, 2.994], ["Si", 4.376, 3.735, 2.026]]}, "atoms_between_A": [["Si", 3.99, 1.331, -0.038], ["Si", 2.781, 13.963, 0.038], ["Si", 3.806, 9.485, 0.307], ["Ni", 6.949, 11.553, 0.339], ["Ni", 2.87, 11.594, 0.381], ["Si", 1.228, -0.011, 0.495], ["Ni", 0.709, 13.196, 0.626], ["Ni", 4.886, 13.262, 0.661], ["Si", 0.907, 8.207, 0.793], ["Si", 1.882, 3.715, 0.832], ["Ni", 5.043, 5.776, 0.885], ["Si", 0.811, 10.829, 0.887], ["Ni", 0.949, 5.825, 0.909], ["Ni", 7.12, 7.424, 1.265], ["Ni", 3.027, 7.476, 1.27], ["Si", 7.315, 2.396, 1.375], ["Si", 6.225, 9.551, 1.378], ["Si", 7.151, 5.037, 1.405], ["Ni", 1.778, 15.257, 1.706], ["Ni", 7.457, 0.031, 1.745], ["Si", 6.945, 13.237, 1.868], ["Si", 4.295, 3.733, 1.886], ["Ni", 5.257, 1.633, 1.914], ["Ni", 1.188, 1.709, 1.919], ["Si", 3.899, 14.575, 2.358], ["Si", 4.122, 11.935, 2.394], ["Si", 5.103, 7.44, 2.458], ["Ni", 0.02, 9.498, 2.585], ["Ni", 4.213, 9.562, 2.599], ["Si", 1.124, 13.267, 2.902], ["Ni", 2.062, 11.159, 2.924], ["Ni", 6.238, 11.217, 2.936], ["Si", 2.179, 6.167, 2.944], ["Ni", 6.339, 3.708, 3.089], ["Ni", 2.254, 3.785, 3.09], ["Si", 2.168, 8.805, 3.099], ["Si", 3.198, 1.666, 3.132], ["Ni", 4.309, 5.421, 3.404], ["Ni", 0.116, 5.381, 3.416], ["Si", 7.515, 7.517, 3.575], ["Si", 0.213, 3.002, 3.625], ["Si", 0.478, 0.328, 3.669], ["Si", 0.032, 11.17, 4.118], ["Ni", 3.17, 13.234, 4.122], ["Ni", -0.901, 13.279, 4.149], ["Si", 5.639, 1.631, 4.157], ["Ni", 5.161, 14.863, 4.336], ["Ni", 1.061, 14.94, 4.408], ["Si", 6.34, 5.39, 4.614], ["Si", 5.44, 9.93, 4.685], ["Ni", 1.333, 7.489, 4.72], ["Si", 5.298, 12.536, 4.722], ["Ni", 5.508, 7.552, 4.728], ["Si", 3.446, 4.077, 5.073], ["Si", 3.449, 6.762, 5.156], ["Ni", -0.721, 9.16, 5.21], ["Ni", 3.388, 9.119, 5.215], ["Si", 2.418, 11.243, 5.247], ["Ni", 7.722, 1.634, 5.27], ["Ni", 3.565, 1.721, 5.346], ["Ni", 5.554, 3.341, 5.604], ["Si", 3.114, 14.918, 5.66], ["Si", 0.422, 5.42, 5.703], ["Ni", 1.39, 3.305, 5.746], ["Si", 1.526, 1.005, 6.065], ["Si", 0.43, 13.569, 6.182], ["Ni", 0.323, 11.274, 6.386], ["Ni", 4.473, 11.185, 6.402], ["Si", 1.398, 9.195, 6.438], ["Si", 5.629, 15.148, 6.593], ["Si", 7.55, 3.304, 6.673], ["Ni", 6.537, 12.915, 6.681], ["Ni", 2.488, 5.41, 6.698], ["Ni", 2.54, 12.892, 6.865], ["Si", 6.797, 7.772, 6.867], ["Ni", 6.674, 5.409, 6.873], ["Si", 6.538, 10.414, 7.066], ["Ni", 4.691, 7.012, 7.102], ["Ni", 0.733, 7.145, 7.102], ["Si", 4.727, 1.977, 7.246], ["Si", 4.546, 4.571, 7.337], ["Si", 4.088, 9.241, 7.752], ["Ni", 3.704, 15.186, 7.873], ["Si", 4.614, 12.852, 7.999], ["Si", -0.357, 15.019, 8.054], ["Si", 2.036, 3.657, 8.104], ["Ni", 2.687, 1.358, 8.11], ["O", 7.413, 2.778, 8.281], ["Si", 2.837, 6.87, 8.337], ["Si", 1.186, 11.046, 8.469], ["Si", 1.798, 14.198, 8.715], ["Ni", 5.927, 14.461, 8.759], ["Ni", 2.022, 8.943, 8.806], ["Ni", 3.357, 11.235, 8.807], ["Ni", -0.909, 11.661, 8.823], ["Ni", 6.14, 8.801, 8.842], ["Si", -0.027, 7.848, 9.023], ["Si", 7.264, 4.491, 9.043], ["Ni", 0.96, 5.578, 9.047], ["Ni", 4.016, 3.081, 9.069], ["Ni", 5.221, 5.559, 9.185], ["Si", 6.445, 1.568, 9.219], ["Ni", 4.361, 0.6, 10.179], ["Ni", 1.29, 12.561, 10.235], ["Ni", 5.372, 12.579, 10.267], ["Ni", 0.095, 9.725, 10.309], ["Si", -0.758, 13.552, 10.318], ["Ni", 0.153, 0.628, 10.349], ["Ni", 4.175, 9.487, 10.352], ["Si", 2.277, 1.527, 10.406], ["Ni", 1.672, 3.691, 10.453], ["Si", 6.232, 10.497, 10.468], ["Ni", 7.151, 6.583, 10.491], ["Ni", 2.952, 6.716, 10.543], ["Si", 5.105, 7.444, 10.577], ["Ni", 5.864, 3.567, 10.584], ["Si", 3.79, 4.6, 10.723], ["Si", 4.836, 14.839, 10.9], ["Si", 3.363, 11.706, 11.011], ["Si", 2.094, 8.814, 11.138], ["Si", 7.867, 2.671, 11.223], ["Si", 0.904, 5.758, 11.281], ["Si", 2.343, 14.104, 11.606], ["Si", 5.275, 1.855, 11.867], ["Si", 1.032, 11.051, 11.928], ["Si", -0.221, 8.061, 11.951], ["Si", 6.742, 4.985, 12.043], ["Si", 1.062, 0.065, 12.356], ["Si", 6.392, 12.282, 12.377], ["Si", 5.128, 9.241, 12.491], ["Ni", 0.255, 13.2, 12.529], ["Ni", 3.19, 0.929, 12.534], ["Si", 2.539, 3.15, 12.536], ["Ni", 4.331, 13.215, 12.555], ["Ni", 7.232, 10.143, 12.656], ["Si", 3.899, 6.278, 12.659], ["Ni", 7.257, 0.917, 12.688], ["Ni", 3.078, 10.157, 12.726], ["Ni", 4.647, 4.073, 12.783], ["Ni", 6.014, 7.147, 12.787], ["Ni", 1.815, 7.215, 12.811], ["Ni", 0.492, 4.093, 12.83], ["Ni", 2.354, 14.099, 13.964], ["Ni", 6.534, 14.048, 13.964], ["Ni", 1.153, 1.843, 13.993], ["Ni", 5.23, 11.026, 14.076], ["Ni", 5.226, 1.861, 14.103], ["Ni", 2.595, 4.998, 14.147], ["Ni", 1.05, 11.048, 14.172], ["Si", 4.473, 14.969, 14.187], ["Ni", 3.955, 8.059, 14.193], ["Si", 7.348, 2.77, 14.214], ["Ni", -0.232, 8.07, 14.228], ["Si", 3.168, 11.956, 14.229], ["Ni", 6.667, 4.995, 14.255], ["Si", 0.529, 5.904, 14.356], ["Si", 1.897, 8.933, 14.424], ["Si", 0.296, 13.186, 14.793], ["Si", 3.154, 0.936, 14.812], ["Si", 7.259, 10.175, 14.942], ["Si", 4.596, 4.061, 15.014], ["Si", 5.979, 7.15, 15.042]], "upper_crystal": {"fills_the_heights_above_A": 15.277, "vectors_A": [[-1.3541, -3.0589, 0.0], [6.9116, -3.0589, 0.0], [-3.16, 1.3985, 3.7652]], "atoms_A": [["Ni", -1.434, 17.669, 16.419], ["Ni", 1.296, 14.632, 16.477], ["Ni", 2.418, 14.136, 14.135], ["Ni", -0.312, 17.173, 14.077], ["Si", 1.378, 16.425, 18.055], ["Si", -0.724, 15.526, 15.636], ["Si", -0.395, 15.38, 12.499], ["Si", 1.708, 16.279, 14.918]]}}, "notes_on_the_results": {"doubts": ["The host has changed its form, which the added resistance includes. With the guests taken out again, r²SCAN relaxes it to 0.77 eV a repeat above the clean form, where it has 1.78 fΩ m² against the clean form's 1.94.", "Atoms in the middle between the two boundaries lie up to 0.2 Å from the crystal's sites, so the junction is strained where it meets the perfect crystals, and a longer cell may give other values.", "In r²SCAN, PBEsol and LAK: a crystal's potential in the slab strays from its bulk's by over 0.15 eV somewhere, so the slab may be too short."]}, "run_times": ["relaxations of the guest in the boundary's holes, on the learned potential PET-MAD (322 atoms): 2,312 s on 32 vCPUs (AMD EPYC).", "r²SCAN relaxation of the boundary with its guest, in our DFT code (322 atoms): 1,066 s on 16 vCPUs (Intel Xeon).", "r²SCAN single points of the grains' perfect crystals, in our DFT code (8 atoms): 9 s on one H200.", "r²SCAN relaxation of the clean boundary, in our DFT code (320 atoms): 12 s on one H200.", "relaxations of the guest in the perfect crystal's holes, on the learned potential PET-MAD (145 atoms): 214 s on 32 vCPUs (AMD EPYC).", "r²SCAN relaxation of the guest in the perfect crystal, in our DFT code, 3 runs (145 atoms): 10 to 13 s each on one H200.", "r²SCAN relaxation of the guest in the perfect crystal, in our DFT code (145 atoms): 12 s on one H100.", "r²SCAN single point of the perfect supercell, in our DFT code, 2 runs (144 atoms): 12 to 39 s each on one H200.", "r²SCAN single point of the guest in the perfect crystal, in our DFT code (145 atoms): 78 s on one H200.", "r²SCAN single point of the guest in the perfect crystal, in our DFT code, 3 runs (145 atoms): 72 to 86 s each on one H100.", "PBEsol relaxation of the bulk, in our DFT code (8 atoms): 23 s on 16 vCPUs (AMD EPYC).", "PBEsol single point of the guest in the perfect crystal, in our DFT code (145 atoms): 44 s on one H100.", "PBEsol single point of the perfect supercell, in our DFT code (144 atoms): 33 s on one H200.", "RPBE relaxation of the bulk, in our DFT code (8 atoms): 23 s on 16 vCPUs (AMD EPYC).", "RPBE single point of the guest in the perfect crystal, in our DFT code (145 atoms): 45 s on one H100.", "RPBE single point of the perfect supercell, in our DFT code (144 atoms): 41 s on one H200.", "r²SCAN single point of the bicrystal with its guests, in our DFT code (322 atoms): 3,789 s on 32 vCPUs (AMD EPYC 9755).", "r²SCAN single points of the grains' perfect crystals, in our DFT code (8 atoms): 22 s on one H100.", "PBEsol single point of the bicrystal with its guests, in our DFT code (322 atoms): 532 s on 32 vCPUs (AMD EPYC).", "PBEsol single points of the grains' perfect crystals, in our DFT code (8 atoms): 15 s on one H100.", "RPBE single point of the bicrystal with its guests, in our DFT code (322 atoms): 1,053 s on 32 vCPUs (Intel Xeon).", "RPBE single points of the grains' perfect crystals, in our DFT code (8 atoms): 19 s on one H100.", "r²SCAN single point of the bicrystal, in our DFT code (320 atoms): 73 s on one H100.", "PBEsol single point of the bicrystal, in our DFT code (320 atoms): 36 s on one H100.", "RPBE single point of the bicrystal, in our DFT code (320 atoms): 36 s on one H100.", "r²SCAN transmission in our DFT code, 3 runs (481 to 482 atoms): 273 to 584 s each on one H100.", "PBEsol transmission in our DFT code, 2 runs (481 to 482 atoms): 242 to 293 s each on one H100.", "LAK transmission in our DFT code, 2 runs (481 to 482 atoms): 511 to 607 s each on one H100.", "r²SCAN relaxation of the boundary with its guests taken out again, in our DFT code (320 atoms): 615 s on 16 vCPUs (AMD EPYC 9755)."]}